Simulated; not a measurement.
{"formula": "Mg7Ga", "space_group": "I4/mmm", "property": "relaxed structure and formation energy", "method": {"name": "r²SCAN", "program": "dft", "known_error": "On alloys and other crystals with few anions or none in our tests, it missed measured formation enthalpies by 0.05 eV per atom and volumes by 1.5% on average. Its competing phases and elements may have used any of our builds. Put on one zero, their energies agreed within 0.13 meV per atom in nine of ten, but about one magnetic run in fifty ended in another state."}, "notes": ["A learned potential took the relaxation's first steps, and DFT finished it. No distortion of lower symmetry was looked for, except any that an order of spins or orbitals brings, so the crystal may be unstable against one.", "The hull is built from a list of measured and predicted phases of these elements, in the same method. Most of those were relaxed by a learned potential and then loosely by DFT, which in a few left the potential's cell as it was.", "The states at the Fermi level are averaged over about 0.1 eV.", "A label such as Mg1 counts that element's sites, in the structure's order.", "The formation energy is relative to hcp Mg and α-Ga."], "caution": "Some of these results are doubtful; see the notes after them.", "values": {"formation_energy_eV_per_atom": -0.026, "energy_above_hull_meV_per_atom": 36, "cohesive_energy_eV_per_atom": 1.88, "band_gap_eV": 0.0, "states_at_fermi_level_per_eV_per_atom": 0.36, "unenhanced_sommerfeld_coefficient_mJ_per_K2_per_mol_of_atoms": 0.85, "density_g_per_cm3": 2.33, "volume_Å3_per_atom": 21.37, "magnetic_order": "none", "dimensions_of_bonding": 3, "is_polar": false, "nearest_neighbours_Å": {"Mg–Ga": 3.05, "Mg–Mg": 3.05}, "neighbours": {"Mg1": "8 Mg at 3.05 Å and 4 Ga at 3.10 Å [cuboctahedron]", "Mg2": "12 Mg (4 at 3.10, 4 at 3.17 and 4 at 3.22 Å) [cuboctahedron]", "Mg3": "10 Mg at 3.05 to 3.22 Å and 2 Ga at 3.05 Å [cuboctahedron]", "Ga": "12 Mg (8 at 3.05 and 4 at 3.10 Å) [cuboctahedron]"}, "lowest_mixture_of_other_formulas": [{"formula": "Mg", "share_of_atoms": 0.562}, {"formula": "Mg5Ga2", "space_group": "Ibam", "share_of_atoms": 0.438, "formation_energy_eV_per_atom": -0.142, "structure_is_from": "the Materials Project"}], "energy_above_that_mixture_meV_per_atom": 36}, "structure": {"cell": {"a": 4.387, "c": 17.762}, "sites": [["Mg", "2a", 0, 0, 0], ["Mg", "4e", 0, 0, 0.2479], ["Mg", "8g", 0, 0.5, 0.1192], ["Ga", "2b", 0, 0, 0.5]], "relaxed_in": "r²SCAN", "before_relaxation": {"source": "a calculated one from the Alexandria database", "space_group": "I4/mmm", "cell": {"a": 4.407, "c": 17.994}, "sites": [["Mg", "2a", 0, 0, 0], ["Mg", "4e", 0, 0, 0.2484], ["Mg", "8g", 0, 0.5, 0.1205], ["Ga", "2b", 0, 0, 0.5]]}}, "notes_on_the_results": {"notes": ["Another structure of this formula, one from the Materials Project in space group P-6m2, lies 3 meV per atom above the crystal, which counts as a tie, and has nearly the same volume.", "No moments survive from a start with parallel spins."]}, "run_times": {"relaxation_and_ground_state": ["The learned potential PET-MAD, first guess at the structure, which DFT may not use (8 atoms): 18 s on 4 vCPUs (AMD EPYC).", "r²SCAN single point, 4 runs (8 atoms): from 6 s (243 k-points, light settings) to 12 s (512 k-points) on 4 vCPUs (AMD EPYC), summing to 38 s.", "r²SCAN relaxation (8 atoms, 243 k-points, 5 steps): 13 s on 4 vCPUs (AMD EPYC).", "r²SCAN relaxation (8 atoms, 512 k-points, 5 steps): 8 s on 16 vCPUs (AMD EPYC).", "r²SCAN single point with band energies (8 atoms, 243 k-points, bands at 127 k-points): 12 s on 4 vCPUs (AMD EPYC).", "Together these used 7.5 vCPU-minutes."]}}